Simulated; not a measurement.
{"formula": "V2Pd8Sb", "space_group": "C2/m", "property": "Mössbauer parameters", "of": {"nucleus": "121Sb"}, "method": {"name": "r²SCAN", "program": "dft", "known_error": "In our tests its isomer shifts missed 16 measured ones by 0.5 mm/s on average, and its quadrupole couplings missed 83 measured ones of various elements, three of them Sb's, by 10% in the median."}, "notes": ["The parameters are for atoms at rest. Velocities are for the γ ray of 37.13 keV. The coupling is eQVzz, for the ground level's tabulated quadrupole moment Q of −543 mb (Stone, IAEA, INDC(NDS)-0833, 2021).", "The hyperfine field rests on the calculated magnetic order, leaves out its orbital and dipolar parts, and isn't given as a value. At Sb in Pd₂MnSb it was 15% too large (Phys. Rev. C 13, OSTI 7362589).", "The isomer shift is against InSb, from the density at the nucleus by a straight line that is fitted to the measured shifts of 16 sites. In our tests that line put InSb itself at +0.47 mm/s, and not at zero. How well it ranks similar crystals hasn't been tested.", "Spin–orbit coupling is left out, which can move the gradients at and beside Sb. In our tests it moved some heavy elements' by next to nothing, and Bi's in Bi₂Se₃ by over half.", "The gradients are those of the magnetic state, whose order, uneven filling of the orbitals or slight distortion can give a site a gradient or an asymmetry that the structure's symmetry forbids.", "Where the asymmetry is near 1, the signs and Vzz's axis say little.", "The remaining notes are on the crystal's structure and ground state.", "A non-collinear magnetic order, of which none was calculated, may be lower.", "r²SCAN can give a metal moments that are too large, or that the real one lacks, and can choose the wrong order."], "caution": "The crystal's structure or ground state is in some doubt; see the notes after the results.", "structure": {"cell": {"a": 14.113, "b": 3.986, "c": 6.144, "beta": 103.92}, "sites": [["V", "4i", 0.2758, 0, 0.356], ["Pd", "4i", 0.0975, 0, 0.463], ["Pd", "4i", 0.1812, 0, 0.918], ["Pd", "4i", 0.3501, 0, 0.7915], ["Pd", "4i", 0.4546, 0, 0.2672], ["Sb", "2a", 0, 0, 0]], "relaxed_in": "r²SCAN", "starting_structure": "a calculated one from the Alexandria database"}, "values": {"sites": {"Sb": {"isomer_shift_mm_per_s": 1.11, "quadrupole_coupling_mm_per_s": 4.02, "Vzz_1e21_V_per_m2": -9.16, "asymmetry": 0.81, "Vzz_axis": "at 23° to its shortest bond (to Pd)", "contact_hyperfine_field_T": null}}}, "ground_state": {"method": "r²SCAN", "program": "dft", "energy_above_hull_meV_per_atom": 41, "magnetic_order": "antiferromagnetic"}, "notes_on_the_results": {"notes": ["At Sb the calculation gives a contact hyperfine field of size 17.9 T.", "By Löwdin's projections, Sb's valence shell holds 1.59 s and 3.29 p electrons, of which the p orbital along the axis of Vzz holds 1.14 electrons, and the two across it 1.08 each on average. These counts move charge from anions to cations, so they compare only between sites with like neighbours, and to about 0.03 electron. In our tests an imbalance of under 0.2 electron followed the gradient poorly. In a few test crystals an s electron was worth about −19 mm/s of shift, and a p electron +1.", "The remaining notes are on the crystal's structure and ground state.", "In its magnetic order, a distortion shifts atoms by up to 0.01 Å, which is averaged out in the structure that is given."]}, "run_times": {"this_property": ["r²SCAN single point with electric field gradients (22 atoms, 630 k-points, spin-polarised): 3.7 min on 32 vCPUs (AMD EPYC).", "r²SCAN single point with electric field gradients (22 atoms, 280 k-points, spin-polarised): 2.5 min on 16 vCPUs (AMD EPYC).", "r²SCAN single point (22 atoms, 320 k-points, spin-polarised): 3.5 min on 16 vCPUs (AMD EPYC).", "Together these used 3.6 vCPU-hours."]}}